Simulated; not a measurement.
{"formula": "YAc(BO3)2", "space_group": "C2/c", "property": "spin–orbit splittings at the band edges", "method": {"name": "r²SCAN with spin–orbit coupling", "program": "dft", "known_error": "In our tests on 11 semiconductors with no atom heavier than tellurium, r²SCAN's split-off energies were typically 5% under the measured ones (in Carrier and Wei, arXiv:cond-mat/0403409), while its gaps are usually too narrow, and its spin splittings have had only one test against measurement (Sakano et al., arXiv:1205.3005)."}, "notes": ["The bands, and so the gap, were made self-consistent with spin–orbit coupling, with no atom moved.", "The crystal has an inversion, which with time reversal keeps every level twofold, so no band's spins are split.", "Coordinates of k are in the reciprocal axes of the conventional cell.", "The remaining notes are on the crystal's structure and ground state.", "The gap in r²SCAN is typically 20 to 30% too narrow, by our tests."], "values": {"r²SCAN_gap_without_the_coupling_eV": 5.41, "r²SCAN_gap_with_the_coupling_eV": 5.42, "valence_top_at": "zone-boundary point k = (0, 1, 0)", "conduction_bottom_at": "Γ", "valence_spin_splitting_meV": 0, "valence_spin_splitting_coefficient_α_eV_Å": 0, "conduction_spin_splitting_meV": 0, "conduction_spin_splitting_coefficient_α_eV_Å": 0}, "structure": {"cell": {"a": 8.25, "b": 9.809, "c": 6.523, "beta": 108.97}, "sites": [["Y", "4e", 0, 0.0906, 0.25], ["Ac", "4e", 0, 0.6517, 0.25], ["B", "8f", 0.2461, 0.381, 0.2276], ["O", "8f", 0.0952, 0.114, 0.6147], ["O", "8f", 0.1634, 0.2591, 0.1715], ["O", "8f", 0.1894, 0.4967, 0.1073]], "relaxed_in": "r²SCAN", "starting_structure": "a calculated one from the Alexandria database"}, "ground_state": {"method": "r²SCAN", "program": "dft", "energy_above_hull_meV_per_atom": 27, "magnetic_order": "none"}, "notes_on_the_results": {"notes": ["Without the coupling, neither edge is a threefold level that lies clear of the other bands, so no split-off energy is given."]}, "run_times": {"this_property": ["r²SCAN+SOC single point with band energies (20 atoms, 45 k-points, with a search for the band edges over many further k-points): 5.5 min on 16 vCPUs (Intel Xeon)."]}}